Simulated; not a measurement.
{"material": "amorphous SiO₂/largely crystalline HfO₂ with an oxide layer of 75% U and 25% B", "family": "dipole layers between amorphous silica and largely crystalline hafnia", "design": {"dopant": "U", "codopant": "B", "share": 25}, "added_cations_1e14_per_cm2": {"B": 1.81, "U": 5.44}, "method": "Learned potentials made this structure. NEP89 quenched the two films, and PET-MAD relaxed them, and then, with every mass set to 25 u, melted the middle of the stack at 5000 K, held it at 3200 K for 4.5 ps, cooled it to 1400 K in 9 ps and then to 100 K, and relaxed it. r²SCAN at 500 eV (PAW, Γ point, dipole correction) then relaxed it for up to 12 steps, towards 0.12 eV/Å. Atoms tagged 0 stayed where the potentials put them, and those tagged 2 moved as one body. The undoped stacks' and crystalline oxides' values were calculated beforehand in the DFT code, with the same PAW files. A threshold shift is the vacuum step of a blank, which is the same stack with a layer of HfO₂, less this stack's.", "check_against_measurements": "This method missed its check: for six elements, differences between mean shifts were 0.32 V off, where 0.25 was allowed and predicting no change gives 0.44. That supports a large change's direction, and not its size. The other quantities are unchecked. No measured shift was compared for B. No measured shift was compared for U.", "limits": "There is no silicon channel, gate metal or fixed charge, and the layer was put at the interface by hand. The potentials have no explicit long-range electrostatics. PET-MAD's energies favour large dipoles more than r²SCAN's do, so it probably exaggerates differences between layers. The slab's free faces can set its gap. The melt's height is fixed by an assumed volume for each oxide, which the added thickness mostly repeats.", "note": "This is one small glass. Its step scatters from glass to glass by 0.6 to 1.2 V, depending on the layer, so only the mean of many is a prediction. A state's shares are as the DFT code divides it among the atoms, and another division would give other shares.", "zero_of_the_shifts": "The blank only adds HfO₂ to HfO₂, which should shift nothing, yet its vacuum step lies 0.26 ± 0.05 V from that of the stack with no layer, for an unknown cause. So the zero of these shifts is unsure by about that much, and those from the blank were mostly more negative than the measured ones.", "threshold_shift_of_all_cells_V": {"mean": -0.336, "standard_error": 0.064, "cells": 117, "mean_from_the_stack_with_no_layer": -0.076}, "r2SCAN": {"vacuum_step_hafnia_less_silica_eV": -1.181, "slab_gap_eV": 1.125, "highest_filled_state_shares": {"Si": 0.0, "O": 0.94, "Hf": 0.05, "U": 0.01, "B": 0.0}, "lowest_empty_state_shares": {"Si": 0.0, "O": 0.12, "Hf": 0.0, "U": 0.88, "B": 0.0}, "threshold_shift_V": -0.513, "largest_force_left_eV_per_angstrom": 0.599, "dopants": {"B": {"effective_coordination_number": 2.98, "oxygen_bond_angstrom": 1.367, "share_of_its_oxygens_on_Si": 0.5, "share_of_its_oxygens_on_Hf": 0.33}, "U": {"effective_coordination_number": 4.54, "oxygen_bond_angstrom": 2.019, "share_of_its_oxygens_on_Si": 0.3, "share_of_its_oxygens_on_Hf": 0.53}}, "Si_O_Si_bridges": 42, "oxygens_on_one_Si": 12, "O_O_bonds": 0}, "structure_from_the_learned_potentials": {"cell_angstrom": [10.5, 10.5, 30.0], "elements": "Si O O O O O Si O O O O O Si Si O Si O O O Si O O O Si O Si Si Si O O Si Si O Si Si Si O O O Si Si O Si O O Si O O O O O Si O Si O O O O Si O Si O Si O O O O O O O O O O O O O O O Hf Hf O O O O O Hf Hf Hf Hf O O O O O O O Hf O Hf Hf O Hf O Hf Hf O O O O O Hf O O O O O O Hf O O O Hf O O Hf Hf O Hf O O Hf O Hf Hf O Hf O O O O O O Hf Hf O O U U O U O O O O U O O O O O O O U B O O O O O U O O B", "tags": "11011111001111111000010010000111011000100000100000101010101000101110011111122212122121211121221121222221222111211212211212111112221221221112221111111111111111111111111111111", "positions_angstrom": [[9.624, 1.667, 11.502], [2.317, 6.468, 12.576], [5.498, 1.942, 7.687], [4.286, 8.027, 12.761], [8.183, 2.38, 11.52], [3.493, 7.561, 10.137], [2.409, 6.691, 9.328], [2.086, 2.241, 14.17], [8.62, 5.064, 6.587], [3.021, 6.167, 7.893], [8.23, 8.02, 11.202], [6.411, 2.909, 13.417], [4.632, 8.081, 11.171], [6.839, 1.873, 12.263], [9.35, 10.265, 19.327], [6.478, 3.115, 15.036], [5.858, 6.993, 11.063], [2.45, 4.68, 5.684], [6.457, 4.384, 7.916], [3.416, 8.642, 6.148], [3.221, 0.674, 7.327], [7.9, 6.102, 9.272], [1.993, 8.897, 6.944], [6.089, 3.212, 6.865], [1.528, 10.28, 12.952], [8.752, 9.887, 7.209], [2.376, 6.126, 6.378], [6.188, 8.374, 7.699], [5.011, 3.895, 5.861], [3.694, 1.379, 9.749], [1.427, 5.402, 11.775], [4.475, 0.77, 11.045], [9.232, 0.253, 5.91], [7.214, 7.297, 10.19], [0.972, 3.19, 13.494], [0.744, 7.982, 7.471], [3.233, 3.182, 7.68], [9.786, 8.64, 7.382], [1.097, 7.604, 9.0], [7.53, 5.58, 7.703], [8.826, 3.444, 6.488], [0.48, 1.343, 7.527], [0.002, 1.269, 5.968], [3.533, 9.895, 5.118], [1.862, 5.461, 10.219], [3.462, 3.5, 6.08], [7.404, 2.807, 6.017], [4.726, 8.61, 7.081], [8.807, 0.345, 8.528], [3.287, 2.171, 5.174], [2.565, 7.79, 14.732], [3.953, 1.818, 8.229], [10.382, 5.643, 12.147], [2.821, 0.724, 5.721], [3.732, 1.04, 12.462], [9.991, 2.781, 5.561], [5.764, 1.731, 11.077], [9.069, 2.975, 8.03], [3.424, 6.969, 13.622], [6.768, 6.92, 7.281], [9.789, 1.638, 8.587], [0.836, 6.633, 6.54], [2.615, 0.828, 13.588], [7.237, 9.408, 7.035], [4.781, 9.688, 10.888], [10.342, 1.899, 10.074], [10.436, 2.218, 12.749], [3.229, 7.18, 5.467], [1.272, 0.677, 5.207], [7.882, 7.828, 14.057], [7.018, 0.335, 12.813], [6.499, 8.466, 9.258], [9.126, 6.864, 19.204], [9.028, 5.238, 21.239], [8.474, 8.729, 17.52], [10.159, 5.26, 24.833], [2.102, 5.265, 24.872], [7.67, 3.517, 23.064], [10.425, 3.578, 20.674], [0.954, 0.01, 24.453], [2.955, 8.911, 17.188], [10.196, 3.509, 22.876], [2.103, 8.759, 24.872], [1.061, 8.658, 20.73], [4.903, 5.271, 24.814], [7.763, 8.725, 19.624], [3.534, 8.764, 23.338], [8.033, 1.887, 19.386], [2.617, 5.321, 18.294], [5.907, 1.734, 15.647], [4.905, 1.771, 24.816], [3.703, 8.723, 21.182], [10.196, 7.011, 22.876], [4.944, 7.016, 22.856], [8.975, 1.883, 21.231], [1.245, 1.914, 21.292], [8.787, 5.267, 23.36], [3.644, 3.946, 19.138], [8.786, 1.767, 23.36], [0.954, 7.012, 24.455], [7.672, 7.019, 23.065], [6.195, 0.019, 24.448], [4.903, 8.769, 24.812], [9.964, 7.338, 17.347], [0.955, 3.511, 24.455], [2.416, 0.011, 23.054], [4.944, 3.514, 22.859], [8.254, 1.59, 17.477], [6.608, 6.962, 19.22], [3.762, 5.335, 21.324], [6.196, 3.518, 24.447], [7.968, 5.245, 13.177], [6.214, 5.273, 21.09], [7.343, 5.269, 24.877], [4.19, 9.979, 19.077], [2.418, 3.514, 23.057], [10.159, 8.768, 24.832], [10.473, 6.954, 20.739], [10.467, 1.74, 16.315], [2.105, 1.761, 24.872], [6.836, 0.265, 19.734], [6.196, 7.019, 24.444], [0.961, 4.278, 17.488], [4.246, 1.743, 21.144], [5.062, 6.952, 20.734], [2.579, 8.598, 19.352], [9.809, 10.202, 14.55], [3.535, 1.764, 23.34], [7.346, 1.77, 24.882], [7.668, 0.021, 23.066], [4.81, 3.665, 20.695], [7.343, 8.77, 24.878], [3.534, 5.266, 23.34], [5.106, 10.396, 20.757], [2.415, 7.014, 23.053], [8.786, 8.77, 23.358], [6.231, 8.674, 20.987], [8.023, 3.404, 15.503], [10.422, 2.074, 19.22], [4.943, 0.017, 22.859], [10.163, 1.761, 24.829], [10.194, 0.008, 22.873], [7.634, 5.267, 19.723], [9.103, 0.0, 16.566], [8.987, 3.897, 19.022], [0.02, 6.953, 15.256], [3.412, 0.219, 17.159], [0.337, 0.43, 20.456], [3.565, 1.967, 17.277], [1.006, 9.062, 14.573], [10.23, 8.162, 13.113], [3.698, 6.89, 19.176], [1.814, 3.949, 12.344], [1.015, 5.205, 20.331], [9.793, 3.522, 16.715], [2.852, 0.001, 14.972], [6.583, 3.302, 19.613], [0.314, 9.143, 16.577], [3.587, 5.362, 16.569], [9.421, 0.062, 11.706], [7.482, 10.444, 15.446], [5.385, 10.149, 16.52], [9.336, 6.022, 13.98], [4.426, 5.138, 15.527], [8.935, 8.464, 21.211], [1.695, 10.471, 18.942], [5.497, 4.278, 15.585], [9.151, 5.493, 16.698], [1.148, 7.16, 18.485], [8.437, 9.296, 12.925], [4.274, 5.81, 14.32], [0.168, 4.137, 14.544], [6.268, 0.428, 15.869]]}, "structure_after_r2SCAN": {"cell_angstrom": [10.5, 10.5, 30.0], "elements": "Si O O O O O Si O O O O O Si Si O Si O O O Si O O O Si O Si Si Si O O Si Si O Si Si Si O O O Si Si O Si O O Si O O O O O Si O Si O O O O Si O Si O Si O O O O O O O O O O O O O O O Hf Hf O O O O O Hf Hf Hf Hf O O O O O O O Hf O Hf Hf O Hf O Hf Hf O O O O O Hf O O O O O O Hf O O O Hf O O Hf Hf O Hf O O Hf O Hf Hf O Hf O O O O O O Hf Hf O O U U O U O O O O U O O O O O O O U B O O O O O U O O B", "tags": "11011111001111111000010010000111011000100000100000101010101000101110011111122212122121211121221121222221222111211212211212111112221221221112221111111111111111111111111111111", "positions_angstrom": [[9.692, 1.332, 11.512], [3.109, 5.588, 12.499], [5.498, 1.942, 7.687], [4.422, 7.778, 12.707], [8.26, 2.043, 11.553], [3.326, 7.45, 10.225], [2.333, 6.581, 9.321], [2.213, 1.838, 14.11], [8.62, 5.064, 6.587], [3.021, 6.167, 7.893], [8.076, 7.834, 11.353], [6.533, 2.627, 13.426], [4.598, 7.904, 11.096], [6.916, 1.556, 12.285], [9.731, 9.866, 19.048], [6.85, 2.838, 15.02], [5.758, 6.787, 10.8], [2.45, 4.68, 5.684], [6.457, 4.384, 7.916], [3.416, 8.642, 6.148], [3.221, 0.674, 7.327], [7.961, 6.073, 9.249], [1.993, 8.897, 6.944], [6.089, 3.212, 6.865], [1.712, 9.889, 12.852], [8.752, 9.887, 7.209], [2.376, 6.126, 6.378], [6.188, 8.374, 7.699], [5.011, 3.895, 5.861], [3.756, 1.332, 9.749], [1.824, 4.967, 11.758], [4.534, 0.583, 10.972], [9.232, 0.253, 5.91], [7.196, 7.219, 10.147], [1.115, 2.777, 13.403], [0.744, 7.982, 7.471], [3.233, 3.182, 7.68], [9.786, 8.64, 7.382], [1.045, 7.519, 8.994], [7.53, 5.58, 7.703], [8.826, 3.444, 6.488], [0.48, 1.343, 7.527], [0.002, 1.269, 5.968], [3.533, 9.895, 5.118], [1.887, 5.282, 10.164], [3.462, 3.5, 6.08], [7.404, 2.807, 6.017], [4.726, 8.61, 7.081], [8.807, 0.345, 8.528], [3.287, 2.171, 5.174], [2.661, 7.233, 14.472], [3.953, 1.818, 8.229], [10.933, 5.491, 12.396], [2.821, 0.724, 5.721], [3.871, 0.784, 12.43], [9.991, 2.781, 5.561], [5.887, 1.437, 11.059], [9.069, 2.975, 8.03], [3.831, 6.543, 13.569], [6.768, 6.92, 7.281], [9.789, 1.638, 8.587], [0.836, 6.633, 6.54], [2.768, 0.445, 13.521], [7.237, 9.408, 7.035], [4.736, 9.492, 10.77], [10.362, 1.736, 10.096], [10.476, 1.816, 12.81], [3.229, 7.18, 5.467], [1.272, 0.677, 5.207], [8.046, 7.458, 14.12], [7.076, 0.027, 12.887], [6.607, 8.467, 9.248], [9.574, 6.427, 19.178], [9.537, 4.763, 21.16], [8.853, 8.214, 17.417], [10.651, 4.775, 24.76], [2.594, 4.781, 24.799], [8.162, 3.033, 22.991], [10.917, 3.092, 20.63], [1.446, -0.474, 24.38], [3.358, 8.39, 17.108], [10.688, 3.025, 22.802], [2.595, 8.275, 24.799], [1.54, 8.207, 20.658], [5.395, 4.787, 24.741], [8.214, 8.266, 19.56], [4.026, 8.28, 23.264], [8.446, 1.42, 19.334], [3.014, 4.81, 18.322], [6.411, 1.443, 15.681], [5.397, 1.286, 24.742], [4.183, 8.246, 21.089], [10.688, 6.527, 22.803], [5.436, 6.532, 22.782], [9.435, 1.398, 21.138], [1.676, 1.388, 21.255], [9.279, 4.783, 23.287], [4.071, 3.409, 19.072], [9.278, 1.283, 23.286], [1.446, 6.528, 24.381], [8.164, 6.535, 22.991], [6.687, -0.465, 24.374], [5.395, 8.284, 24.738], [10.388, 6.889, 17.334], [1.447, 3.027, 24.381], [2.908, -0.473, 22.981], [5.436, 3.03, 22.786], [8.679, 1.285, 17.388], [7.069, 6.48, 19.158], [4.249, 4.846, 21.239], [6.688, 3.034, 24.374], [8.348, 4.915, 12.9], [6.712, 4.79, 21.03], [7.835, 4.785, 24.804], [4.63, 9.525, 18.958], [2.91, 3.03, 22.984], [10.651, 8.283, 24.758], [10.952, 6.491, 20.68], [10.874, 1.341, 16.271], [2.597, 1.276, 24.799], [7.259, -0.196, 19.64], [6.688, 6.535, 24.371], [1.386, 3.829, 17.395], [4.716, 1.257, 21.065], [5.546, 6.462, 20.669], [3.067, 8.1, 19.278], [10.132, 9.83, 14.585], [4.027, 1.28, 23.267], [7.838, 1.286, 24.809], [8.16, -0.464, 22.992], [5.272, 3.174, 20.621], [7.835, 8.286, 24.805], [4.026, 4.782, 23.266], [5.541, 9.911, 20.67], [2.907, 6.53, 22.979], [9.278, 8.286, 23.285], [6.707, 8.209, 20.912], [8.422, 3.184, 15.304], [10.951, 1.584, 19.162], [5.435, -0.467, 22.785], [10.655, 1.277, 24.755], [10.686, -0.477, 22.8], [8.109, 4.792, 19.659], [9.504, -0.42, 16.662], [9.47, 3.392, 18.991], [0.208, 6.598, 15.237], [3.741, -0.284, 17.043], [0.775, -0.074, 20.356], [3.918, 1.473, 17.04], [1.222, 8.634, 14.474], [10.305, 7.829, 13.079], [4.144, 6.392, 19.132], [1.853, 3.396, 12.092], [1.502, 4.716, 20.218], [10.173, 3.094, 16.679], [3.03, -0.442, 14.865], [7.03, 2.84, 19.537], [0.73, 8.75, 16.543], [3.952, 4.992, 16.577], [9.484, -0.278, 11.739], [7.893, 10.071, 15.454], [5.673, 9.807, 16.226], [9.553, 5.653, 13.946], [4.881, 4.897, 15.606], [9.451, 8.073, 21.109], [2.136, 9.992, 18.887], [5.935, 4.012, 15.654], [9.534, 5.044, 16.792], [1.572, 6.719, 18.465], [8.521, 9.009, 13.064], [4.853, 5.728, 14.486], [0.464, 3.806, 14.487], [6.652, 0.108, 15.767]]}, "run_times": ["melt and quench of 2 cells with the learned potential PET-MAD, 64 runs (173 atoms): 2,401 to 6,276 s each on 4 vCPUs (AMD EPYC, Intel Xeon).", "r²SCAN relaxation, 126 runs (173 atoms): 574 to 7,458 s each on 16 vCPUs (AMD EPYC, Intel Xeon).", "HSE06 single point, 4 runs (173 atoms): 693 to 2,666 s each on 16 vCPUs (AMD EPYC, Intel Xeon)."]}